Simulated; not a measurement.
{"material": "GaSe-type GaInS₂ (S–Ga–In–S from the bottom) on GaSe, antiparallel", "series": ["One layer on GaSe, antiparallel, on a common lattice: the upper layer changes", "GaSe-type GaInS₂ (S–Ga–In–S from the bottom) on one layer, antiparallel, on a common lattice: the lower layer changes"], "method": "Plane-wave PAW DFT in VASP, with static nuclei and a dipole correction, for a free-standing stack. It's relaxed in r²SCAN+rVV10 at 480 eV and 12×12 k-points, and again in each of rev-vdW-DF2, optB86b-vdW and LDA, on that method's own lattice. The layers are strained to one lattice, at which their tensions cancel, so there is no moiré. HSE06-D3(BJ) gives single points on the r²SCAN+rVV10 structures, at 350 eV and 9×9 k-points. Levels are generalised Kohn–Sham ones, on the mesh and the lines of symmetry, or for HSE06 on its mesh and at the main method's edges and valleys. Spin–orbit coupling is left out unless it's named, and starts with spin were tried in r²SCAN+rVV10. Each layer's type of structure is assumed, and it may never have been made in that form. The whole upper layer is shifted along the cell's long diagonal, and at each shift only its mean place in the plane is held. Each stacking keeps its symmetry, which in the hollows is threefold. Barriers and stresses are read from a Fourier series through those energies and slopes. Real bilayers switch by moving their walls, so the barrier gives no coercive field. The FFT grids are set by hand, so that compared runs share them, and VASP warns wherever one is under its accurate size.", "definitions": "In the eclipsed stacking the facing anions lie over each other, and the hollow ones are a third and two thirds of the cell's long diagonal from it. A stacking's letters are its planes' sites from the bottom, with capitals for the anions and a space between layers. Two layers are parallel if the sites run the same way from the first plane of each to its second. The binding energy is against the layers alone on the same lattice, per area of one interface, and a spacing is between the facing planes of atoms. The potential's step is the electrostatic potential in the vacuum above less that below, and so is positive where the dipole points up. An electron's vacuum level is that much higher below than above. The polarisation is the dipole per area, which is ε₀ times the step. The moved electrons are those that cross the middle of a gap as the layers are put together.", "known_errors": ["Against measurements, r²SCAN+rVV10's mean absolute error, as a share of their mean, is 16% for the steps of BN's and four dichalcogenides' parallel stacks of 2 to 6 layers (chiefly Wang et al., arXiv:2108.07659, and Cao et al., arXiv:2407.20303; 14 values, mostly too low; 18% in changes between like cases, with 13 of 16 the right way; mark met); 2.8% for a BN bilayer's steps up to 1.7 GPa (arXiv:2609.30491; 5 values, mostly too high; 13% in changes between like cases, with 10 of 10 the right way; mark met); 6% for the splittings at K between the layers of WSe₂ (2 values; 36% in changes between like cases, with 1 of 1 the right way; mark met); 7% for bilayers' shear modes (10 values, mostly too low; 29% in changes between like cases, with 4 of 4 the right way; mark met); 6% for their breathing modes (7 values, mostly too low; 48% in changes between like cases, with 5 of 5 the right way; mark met); 51% for a shear wall's width in WS₂ (Weston et al., arXiv:1911.12664, who don't define it; 1 value, too high; mark missed); 0.3% for hexagonal layers' lattice constants, against their bulk crystals' (11 values, mostly too high; 2.2% in changes between like cases, with 53 of 53 the right way; mark met); 1.6% for the distances between layers' middles, against their bulk crystals' (13 values, mostly too high; 3.4% in changes between like cases, with 67 of 67 the right way; mark met). The marks are our own, and were set beforehand.", "Barriers and binding energies weren't checked against measurements. In an early sample of these bilayers, the bridge's energy differs from the RPA's by 6% (40 cases, and 30% at worst) in r²SCAN+rVV10, and by 77% (40 cases, mostly above, and 124% at worst) in HSE06-D3(BJ). Neither the RPA nor HSE06-D3(BJ) has its own spacings, on which that energy depends steeply.", "The LDA has no long-range dispersion. Its binding energies in an early sample of bilayers differ from r²SCAN+rVV10's by 34% (144 cases, mostly below, and 50% at worst).", "In an early sample, Quantum ESPRESSO differs from VASP by 7% (47 cases, mostly below, and at worst −9.9 against +1.9 mV) in the step, and 11% (56 cases, mostly below, and 18% at worst) in the bridge's energy. Each such percentage is the sum of the differences' sizes over the sum of the values'. A later case can differ by more than the sample's worst.", "A Janus layer's own step differs between the codes through Quantum ESPRESSO's potentials, which were made for PBE. In one MoSSe layer its step is 11% under VASP's with PseudoDojo's and 5% over with SG15's, while harder potentials move VASP's by under 2%.", "Band edges and gaps weren't checked against measurements. These methods' gaps, HSE06's included, are usually under a free layer's quasiparticle gap."], "layers_from_the_bottom": [{"layer": "GaSe", "structure": "of GaSe's type", "r²SCAN+rVV10": {"own_lattice_constant_A": 3.751, "strain_percent": -0.54, "size_of_its_own_step_V": 0.0}}, {"layer": "GaSe-type GaInS₂ (S–Ga–In–S from the bottom)", "structure": "of GaSe's type", "r²SCAN+rVV10": {"own_lattice_constant_A": 3.709, "strain_percent": 0.57, "size_of_its_own_step_V": 0.378}}], "symmetry": "The two hollow stackings aren't related by symmetry, so they can differ in energy, and their dipoles needn't be opposite.", "lattice_constant_A": {"r²SCAN+rVV10": 3.731, "rev-vdW-DF2": 3.759, "optB86b-vdW": 3.749, "LDA": 3.684}, "binding_energy_in_the_lower_hollow_meV_per_A2": {"r²SCAN+rVV10": 14.92, "LDA": 8.93}, "stackings": {"first hollow": {"sites": "AbbA BaaB", "spacing_A": {"r²SCAN+rVV10": 3.243, "rev-vdW-DF2": 3.185, "optB86b-vdW": 3.181, "LDA": 3.067}, "potential's_step_mV": {"r²SCAN+rVV10": -404.6, "rev-vdW-DF2": -351.5, "optB86b-vdW": -364.1, "LDA": -399.5, "HSE06-D3(BJ)": -416.9}, "upward_force_left_on_the_upper_layer_eV_per_A_per_cell": {"HSE06-D3(BJ)": -0.071}, "electrons_moved_up_1e12_per_cm2": {"r²SCAN+rVV10": [0.64]}, "shear_mode_of_rigid_layers_per_cm": {"r²SCAN+rVV10": 13.8, "rev-vdW-DF2": 13.3, "optB86b-vdW": 13.5, "LDA": 14.2}, "breathing_mode_of_rigid_layers_per_cm": {"r²SCAN+rVV10": 26.9, "rev-vdW-DF2": 26.8, "optB86b-vdW": 27.1, "LDA": 27.7}, "gap_eV": {"r²SCAN+rVV10": 1.827, "rev-vdW-DF2": 1.256, "rev-vdW-DF2 with spin–orbit coupling": 1.228, "optB86b-vdW": 1.332, "LDA": 1.455, "HSE06": 2.28}, "valence_and_conduction_edges_against_the_vacuum_above_eV": {"r²SCAN+rVV10": [-6.308, -4.481], "rev-vdW-DF2": [-6.205, -4.949], "rev-vdW-DF2 with spin–orbit coupling": [-6.174, -4.946], "optB86b-vdW": [-6.189, -4.857], "LDA": [-6.2, -4.746], "HSE06": [-6.585, -4.306]}, "their_places": {"r²SCAN+rVV10": ["0.14 of the way from Γ to K, with 70% and 30% on the layers from the bottom", "Γ, with 9% and 91% on the layers from the bottom"], "rev-vdW-DF2 with spin–orbit coupling": ["0.14 of the way from Γ to K, with 70% and 30% on the layers from the bottom", "Γ, with 15% and 85% on the layers from the bottom"], "HSE06": ["0.14 of the way from Γ to K, with 72% and 28% on the layers from the bottom", "Γ, with 10% and 90% on the layers from the bottom"]}}, "second hollow": {"sites": "AbbA CbbC", "energy_over_the_first_hollow_meV_per_cell": {"r²SCAN+rVV10": 1.32, "optB86b-vdW": -3.87, "LDA": -1.43, "HSE06-D3(BJ)": -4.19}, "spacing_A": {"r²SCAN+rVV10": 3.199, "rev-vdW-DF2": 3.089, "optB86b-vdW": 3.094, "LDA": 2.966}, "potential's_step_mV": {"r²SCAN+rVV10": -393.5, "rev-vdW-DF2": -347.7, "optB86b-vdW": -360.0, "LDA": -397.4, "HSE06-D3(BJ)": -402.6}, "upward_force_left_on_the_upper_layer_eV_per_A_per_cell": {"HSE06-D3(BJ)": -0.072}, "electrons_moved_up_1e12_per_cm2": {"r²SCAN+rVV10": [0.52]}, "shear_mode_of_rigid_layers_per_cm": {"r²SCAN+rVV10": 14.4, "rev-vdW-DF2": 15.5, "optB86b-vdW": 15.5, "LDA": 16.6}, "breathing_mode_of_rigid_layers_per_cm": {"r²SCAN+rVV10": 24.8, "rev-vdW-DF2": 25.3, "optB86b-vdW": 25.5, "LDA": 25.1}, "gap_eV": {"r²SCAN+rVV10": 1.785, "rev-vdW-DF2": 1.203, "rev-vdW-DF2 with spin–orbit coupling": 1.174, "optB86b-vdW": 1.28, "LDA": 1.389, "HSE06": 2.238}, "valence_and_conduction_edges_against_the_vacuum_above_eV": {"r²SCAN+rVV10": [-6.278, -4.493], "rev-vdW-DF2": [-6.164, -4.961], "rev-vdW-DF2 with spin–orbit coupling": [-6.133, -4.959], "optB86b-vdW": [-6.15, -4.87], "LDA": [-6.147, -4.758], "HSE06": [-6.553, -4.315]}, "their_places": {"r²SCAN+rVV10": ["0.14 of the way from Γ to K, with 70% and 30% on the layers from the bottom", "Γ, with 9% and 91% on the layers from the bottom"], "rev-vdW-DF2 with spin–orbit coupling": ["0.14 of the way from Γ to K, with 69% and 31% on the layers from the bottom", "Γ, with 16% and 84% on the layers from the bottom"], "HSE06": ["0.14 of the way from Γ to K, with 72% and 28% on the layers from the bottom", "Γ, with 10% and 90% on the layers from the bottom"]}}, "bridge": {"sites": "midway between the hollows", "energy_over_the_first_hollow_meV_per_cell": {"r²SCAN+rVV10": 15.32, "LDA": 14.71, "HSE06-D3(BJ)": 19.36}, "spacing_A": {"r²SCAN+rVV10": 3.345, "LDA": 3.164}, "potential's_step_mV": {"r²SCAN+rVV10": -388.7, "LDA": -383.2, "HSE06-D3(BJ)": -399.5}, "upward_force_left_on_the_upper_layer_eV_per_A_per_cell": {"HSE06-D3(BJ)": -0.071}}, "eclipsed": {"sites": "AbbA AccA", "energy_over_the_first_hollow_meV_per_cell": {"r²SCAN+rVV10": 70.06, "optB86b-vdW": 70.93, "LDA": 59.06, "HSE06-D3(BJ)": 101.49}, "spacing_A": {"r²SCAN+rVV10": 3.9, "rev-vdW-DF2": 3.8, "optB86b-vdW": 3.79, "LDA": 3.767}, "potential's_step_mV": {"r²SCAN+rVV10": -362.3, "rev-vdW-DF2": -297.2, "optB86b-vdW": -310.3, "LDA": -345.7, "HSE06-D3(BJ)": -375.4}, "upward_force_left_on_the_upper_layer_eV_per_A_per_cell": {"HSE06-D3(BJ)": -0.067}}}, "sliding_between_the_hollows": {"change_in_the_step_from_the_first_to_the_second_mV": {"r²SCAN+rVV10": 11.2, "rev-vdW-DF2": 3.8, "optB86b-vdW": 4.1, "LDA": 2.1, "HSE06-D3(BJ)": 14.4}, "half_the_change_in_polarisation_pC_per_m": {"r²SCAN+rVV10": 0.049, "rev-vdW-DF2": 0.017, "optB86b-vdW": 0.018, "LDA": 0.009, "HSE06-D3(BJ)": 0.064}, "methods_agree_on_that_change's_sign": "yes", "methods_agree_on_the_lower_hollow": "no", "barrier_from_the_lower_hollow_meV_per_cell": {"r²SCAN+rVV10": 15.34, "LDA": 16.18}, "barrier_from_the_lower_hollow_meV_per_A2": {"r²SCAN+rVV10": 1.273, "LDA": 1.377}, "barrier_from_the_higher_hollow_meV_per_cell": {"r²SCAN+rVV10": 14.02, "LDA": 14.75}, "largest_shear_stress_out_of_the_lower_hollow_MPa": {"r²SCAN+rVV10": 296.0, "optB86b-vdW": 333.0, "LDA": 351.0}}, "r²SCAN+rVV10_along_the_long_diagonal": {"shift_from_the_eclipsed_stacking_A": [0.0, 1.077, 2.154, 2.692, 3.231, 3.769, 4.308, 5.385], "energy_meV_per_cell": [70.06, 43.87, 0.0, 8.17, 15.32, 9.8, 1.32, 44.94], "spacing_A": [3.9, 3.603, 3.243, 3.299, 3.345, 3.277, 3.199, 3.606], "potential's_step_mV": [-362.3, -375.0, -404.6, -398.0, -388.7, -391.0, -393.5, -372.5]}, "r²SCAN+rVV10_structure_in_the_first_hollow": {"cell_A": [[3.2308, -1.8653, 0.0], [3.2308, 1.8653, 0.0], [0.0, 0.0, 27.0]], "fractional_positions": {"Se": "0.0000 0.0000 0.2611; 0.0000 0.0000 0.4379", "Ga": "0.3333 0.3333 0.3045; 0.3333 0.3333 0.3945; 0.0000 0.0000 0.5955", "S": "0.3333 0.3333 0.5580; 0.3333 0.3333 0.7389", "In": "0.0000 0.0000 0.6925"}}, "run_times": ["r²SCAN+rVV10 relaxation in VASP, 8 runs (4 atoms): 168 to 598 s each on 8 vCPUs (AMD EPYC, Intel Xeon).", "r²SCAN+rVV10 relaxation in VASP, 7 runs (4 to 8 atoms): 334 to 1,043 s each on 16 vCPUs (AMD EPYC, Intel Xeon).", "r²SCAN+rVV10 relaxation in VASP, 6 runs (8 atoms): 689 to 1,072 s each on 32 vCPUs (AMD EPYC, Intel Xeon).", "r²SCAN+rVV10 single point and bands in VASP, 2 runs (8 atoms): 205 to 372 s each on 32 vCPUs (AMD EPYC).", "r²SCAN+rVV10 single points in VASP, 2 runs (8 atoms): 889 to 901 s each on 16 vCPUs (AMD EPYC).", "rev-vdW-DF2 relaxation in VASP, 13 runs (4 to 8 atoms): 81 to 543 s each on 8 vCPUs (AMD EPYC, Intel Xeon).", "rev-vdW-DF2 relaxation in VASP, 5 runs (8 atoms): 364 to 601 s each on 16 vCPUs (AMD EPYC).", "rev-vdW-DF2 single point and bands in VASP, 2 runs (8 atoms): 438 to 503 s each on 16 vCPUs (AMD EPYC).", "rev-vdW-DF2 single point and bands with spin–orbit coupling in VASP, 2 runs (8 atoms): 1,011 to 1,104 s each on 32 vCPUs (AMD EPYC).", "rev-vdW-DF2 single points in VASP, 2 runs (8 atoms): 655 to 658 s each on 8 vCPUs (AMD EPYC, Intel Xeon).", "optB86b-vdW relaxation in VASP, 13 runs (4 to 8 atoms): 68 to 858 s each on 8 vCPUs (AMD EPYC, Intel Xeon).", "optB86b-vdW relaxation in VASP, 5 runs (8 atoms): 321 to 656 s each on 16 vCPUs (AMD EPYC, Intel Xeon).", "optB86b-vdW single point and bands in VASP, 2 runs (8 atoms): 284 to 320 s each on 16 vCPUs (AMD EPYC).", "optB86b-vdW single points in VASP, 2 runs (8 atoms): 653 to 711 s each on 8 vCPUs (AMD EPYC, Intel Xeon).", "LDA relaxation in VASP, 13 runs (4 to 8 atoms): 46 to 504 s each on 8 vCPUs (AMD EPYC, Intel Xeon).", "LDA relaxation in VASP, 5 runs (8 atoms): 361 to 504 s each on 16 vCPUs (AMD EPYC).", "LDA single point and bands in VASP, 2 runs (8 atoms): 236 to 451 s each on 16 vCPUs (AMD EPYC).", "LDA single points in VASP, 2 runs (8 atoms): 445 to 1,188 s each on 8 vCPUs (AMD EPYC).", "HSE06-D3(BJ) single point in VASP, 4 runs (8 atoms): 1,919 to 3,536 s each on 32 vCPUs (AMD EPYC).", "r²SCAN+rVV10 single points with spin in VASP, 2 runs (8 atoms): 965 to 1,020 s each on 16 vCPUs (AMD EPYC).", "r²SCAN+rVV10 single points of the layers, together and alone, in VASP, 2 runs (8 atoms): 321 to 438 s each on 16 vCPUs (AMD EPYC)."]}